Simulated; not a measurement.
{"film": "amorphous In–Ga–Zn oxide (In:Ga:Zn = 1:4:1)", "defect": "one added H", "method": "Plane-wave PAW DFT in VASP 6.6.1, with the potentials In_d, Ga_d_GW, Zn, O and H, at 450 eV, in a periodic amorphous cell of about 72 metal atoms, made self-consistent at the one k-point (¼, ¼, ¼). Each run begins with a rough one in PBEsol, which in a charged cell gives a BRMIX warning, as it starts from neutral atoms. Every run is a single point at a structure that r²SCAN relaxed in our DFT code, in a cell that a learned potential had quenched. A defect's structure is a minimum from a search about one site. It needn't be the lowest there, nor its charge the stable one. The cell has one defect for about 100 O, and a uniform background cancels any charge. Its O are matched to the perfect film's by the least movement, which also names any vacant site, and a distance from the defect is from the nearest of that site and its H. r²SCAN and LAK are meta-GGAs, and HSE06 is a screened hybrid. A quadrupole coupling, as NMR sees it, is C_Q = eQV_zz/h, where V_zz is the largest principal value in size of the electric field gradient at the nucleus, with the atoms at rest and no spin. η is that tensor's asymmetry, from 0 to 1, and near 1 the sign of C_Q means little. Q is 2.85783 for ²H, −25.58 for ¹⁷O, 772 for ¹¹⁵In, 107 for ⁷¹Ga and 122 for ⁶⁷Zn, in mb (Pyykkö, Mol. Phys. 116, 1328, 2018), the last good to 8%. The cores are frozen, so their polarisation is left out. The atoms described are any H, any hydroxyl's O, the nearest metal to any H on metal and, where electrons are trapped, the nearby metal or pair of metals whose spheres gain most s electrons in r²SCAN. Beside an H, those must also match the metals that hold the electrons in our DFT code. If that leaves no O or no metal, the most changed one is added, which is that within 4 Å whose 1s level the defect moves most, up or down. In, Ga and Zn count as bonded to O within 2.65, 2.35 and 2.5 Å, and to H within 2.45, 2.2 and 2.25, and H to O within 1.3.", "film's_making": "The film is modelled by 8 cubic, periodic and stoichiometric cells of 174 atoms, with no surface and no hydrogen of their own. A learned potential cooled each from a melt, at 10 K/ps from 1,900 to 700 K, at no pressure. r²SCAN relaxed the cells to zero pressure, though a cube keeps a shear stress of about 1 GPa, and aged them: it put a vacancy (neutral, and +2) or a proton at each O, or a hydride beside each metal atom, relaxed, undid that and relaxed again, and kept any form that was over 0.04 eV lower with no O–O or metal–metal bond. A wider search can still find lower ones. A sputtered or ALD film isn't made so, and its structure may differ.", "known_errors": "Against PySCF's r²SCAN with all electrons in 11 small molecules, the gradients at In, Ga and Zn were on average 10 to 12% too small with the usual potentials, and 2 to 4% with semicore ones, which free the next s and p shells. With either they were about 4% too small at O, and 3% too large at H. In four cells of amorphous InGaZnO₄, semicore potentials raised In's by 10%, Ga's by 9% and Zn's by 4%. No value here is corrected for that. In five defects' cells with the usual potentials, a cutoff of 600 eV or four k-points moved an element's in r²SCAN by under 1% on average. No larger cell was tried, and no second code has repeated a film.", "lab_check": "Against seven measured couplings of Zn, Ga and O in crystalline oxides and hydroxides, r²SCAN's median miss was 20%, which misses our bar of 15%, LAK's 20% and HSE06's 18%. r²SCAN's were 20 to 26% too small at three Ga, 43% at the one Zn, and up to 17% too large at three O. With semicore potentials, which we tried afterwards, its median miss was 18%. We found none at In or H, or in a film.", "series": "Quadrupole couplings: added H atoms in amorphous In–Ga–Zn oxide (In:Ga:Zn = 1:4:1)", "cell": {"name": "cell 1, site 78", "atoms_with_no_defect": "In12 Ga48 Zn12 O102", "side_Å": 12.91, "film's_density_g/cm³": 5.53}, "charge": "−1", "hydrogen_is": "H on metal", "atoms_within_4_Å_of_the_defect_or_described_below,_by_their_numbers_in_this_cell,_xyz_in_Å": "H 174: 0.00 0.00 0.00; Ga 40: 0.89 1.21 -0.44; Zn 70: -1.62 -0.90 1.70; O 165: 2.30 -1.01 0.07; O 86: -2.61 -0.14 0.16; Ga 47: 1.09 -2.42 0.30; O 156: -0.50 -2.32 1.24; O 147: -0.50 2.61 -0.52; O 105: 0.52 1.15 -2.43; O 117: -1.23 0.95 2.32; O 149: 1.54 2.05 1.17; In 10: -2.05 1.91 0.53; O 100: 0.45 -2.85 -1.48; O 162: 2.64 1.45 -1.28; In 3: 0.71 1.29 2.99; Ga 17: -2.90 -0.88 -1.49; Ga 28: -0.73 0.40 -3.49; Ga 19: 3.25 -0.49 1.58; O 84: -2.41 0.27 -2.81; Zn 69: 3.44 -0.51 -1.45; O 113: 2.29 -0.06 3.09", "about_this_form": ["This form came from a search for H on metal, which usually isn't the lowest at this charge: in r²SCAN a hydroxyl beside a metal–metal bond is often lower."], "nuclei": [{"nucleus": "²H of atom 174", "is": "an H on metal", "neighbours_(and_how_many_O_each_metal_has)": "Ga at 1.56 Å (4 O); nearest O at 2.51 and 2.62 Å", "C_Q_MHz": {"r²SCAN": 0.074, "LAK": 0.077, "HSE06": 0.074}, "η": {"r²SCAN": 0.07, "LAK": 0.08, "HSE06": 0.07}}, {"nucleus": "¹⁷O of atom 165", "is": "the most changed O within 4 Å", "neighbours_(and_how_many_O_each_metal_has)": "Ga at 1.85 Å (4 O), Ga at 1.87 Å (4 O), Zn at 1.97 Å (5 O)", "from_the_defect_Å": 2.51, "in_the_perfect_film": "Ga at 1.94 Å (4 O), Ga at 1.95 Å (4 O), Ga at 2.06 Å (5 O), Zn at 2.31 Å (5 O)", "moved_from_there_Å": 0.53, "in_the_perfect_film_in_r²SCAN": {"C_Q_MHz": 2.86, "η": 0.18}, "C_Q_MHz": {"r²SCAN": 5.56, "LAK": 5.29, "HSE06": 5.69}, "η": {"r²SCAN": 0.39, "LAK": 0.37, "HSE06": 0.41}}, {"nucleus": "⁷¹Ga of atom 40", "is": "the nearest metal to an H on metal", "neighbours": "O at 1.93, 1.95, 1.98 and 2.02 Å; H at 1.56 Å; nearest metal Ga at 3.01 Å", "from_the_defect_Å": 1.56, "in_the_perfect_film": "O at 1.88, 1.90, 1.92, 1.99 and 2.06 Å; nearest metal Ga at 3.00 Å", "moved_from_there_Å": 0.25, "in_the_perfect_film_in_r²SCAN": {"C_Q_MHz": 26.5, "η": 0.17}, "C_Q_MHz": {"r²SCAN": -22.6, "LAK": -22.9, "HSE06": -23.1}, "η": {"r²SCAN": 0.55, "LAK": 0.56, "HSE06": 0.56}}], "other_atoms_within_4_Å": {"columns": "the atom (and its neighbours), its distance from the defect in Å, C_Q in MHz in the perfect film in r²SCAN, the same here in r²SCAN, LAK and HSE06, and η here in r²SCAN", "rows": ["Zn 70 (4 O) 2.51 -22.5 -23.8 -24.0 -25.1 0.27", "O 86 (InGaZn2) 2.62 -3.23 -3.27 -3.13 -3.38 0.65", "Ga 47 (4 O) 2.67 18.0 21.3 21.3 22.1 0.14", "O 156 (GaZn2) 2.68 5.53 5.48 5.03 5.66 0.50", "O 147 (InGa2) 2.71 7.09 5.85 5.49 6.07 0.70", "O 105 (Ga3) 2.73 5.44 4.26 4.04 4.40 0.67", "O 117 (In2Zn2, was In2Zn) 2.79 -3.91 -3.65 -3.52 -3.83 0.91", "O 149 (InGa2) 2.82 5.66 5.41 5.07 5.59 0.43", "In 10 (5 O) 2.85 144 -156 -154 -164 0.71", "O 100 (Ga3) 3.24 6.56 6.62 6.19 6.84 0.08", "O 162 (Ga3Zn) 3.27 -1.92 -2.37 2.29 -2.47 1.00", "In 3 (5 O) 3.33 290 210 208 221 0.29", "Ga 17 (4 O) 3.38 19.6 20.3 20.2 21.0 0.10", "Ga 28 (4 O) 3.59 18.5 17.9 18.0 18.5 0.39", "Ga 19 (4 O) 3.65 14.3 7.0 -7.0 -7.2 1.00", "O 84 (InGa2) 3.71 5.58 5.49 5.08 5.74 0.48", "Zn 69 (5 O) 3.77 -24.1 24.3 24.9 24.8 0.26", "O 113 (InGa2) 3.85 5.30 5.52 4.99 5.81 0.11"]}, "run_times": ["r²SCAN ground state, with core levels and field gradients, in VASP, 2 runs (174 to 175 atoms): 453 to 896 s each on 16 vCPUs (AMD EPYC).", "LAK ground state, with core levels and field gradients, in VASP (175 atoms): 984 s on 16 vCPUs (AMD EPYC).", "HSE06 ground state, with core levels and field gradients, in VASP (175 atoms): 5,033 s on 16 vCPUs (Intel Xeon)."]}